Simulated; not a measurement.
{"formula": "LaPtGa2Ge", "space_group": "I4mm", "property": "electric field gradients and quadrupole couplings", "method": {"name": "r²SCAN", "program": "dft", "known_error": "These runs use's own PAW data, which differ from the ground state's."}, "notes": ["The gradients are for atoms at rest. Vzz is the tensor's principal value of largest size. A coupling is the size of eQVzz/h, for the isotope's tabulated quadrupole moment Q (Stone, IAEA, INDC(NDS)-0833, 2021).", "Spin–orbit coupling is left out, which can move the gradients at and beside Pt. In our tests it moved some heavy elements' by next to nothing, and Bi's in Bi₂Se₃ by over half.", "We haven't compared a gradient at Pt with measurement, so the known error doesn't cover it."], "caution": "Some of these results are doubtful; see the notes after them.", "values": {"sites": {"La": {"Vzz_1e21_V_per_m2": 4.67, "asymmetry": 0.0, "isotope": "139La", "quadrupole_coupling_size_MHz": 23.3, "highest_NQR_line_MHz": 4.99}, "Pt": {"Vzz_1e21_V_per_m2": -3.61, "asymmetry": 0.0, "Vzz_axis": "along c (towards a neighbouring Ge)"}, "Ga": {"Vzz_1e21_V_per_m2": 11.2, "asymmetry": 0.33, "isotope": "69Ga", "quadrupole_coupling_size_MHz": 46.4, "highest_NQR_line_MHz": 23.6}, "Ge": {"Vzz_1e21_V_per_m2": -4.44, "asymmetry": 0.0, "isotope": "73Ge", "quadrupole_coupling_size_MHz": 21.1, "highest_NQR_line_MHz": 3.51}}}, "structure": {"cell": {"a": 4.372, "c": 10.539}, "sites": [["La", "2a", 0, 0, 0], ["Pt", "2a", 0, 0, 0.3484], ["Ga", "4b", 0, 0.5, 0.238], ["Ge", "2a", 0, 0, 0.58]], "relaxed_in": "r²SCAN", "starting_structure": "a guess, made by putting other elements into another crystal's structure, and relaxing or resizing it with learned potentials"}, "ground_state": {"method": "r²SCAN", "program": "dft", "energy_above_hull_meV_per_atom": 0, "magnetic_order": "none"}, "notes_on_the_results": {"notes": ["By Löwdin's projections in the DFT code, Pt's d orbitals hold 8.95 electrons, and dxy + dx²−y² − (dxz + dyz)/2 − dz² is +0.02, with z along the axis of Vzz. These counts move charge from anions to cations, so they compare only between sites with like neighbours, and to about 0.03 electron. A positive imbalance makes Vzz more positive, but uneven p orbitals, which aren't counted, often outweigh it.", "The gradient at Pt is what is left of large parts that cancel.", "At La, Ga and Ge, a coarser mesh of k-points may change the gradient by up to a quarter, or by 0.04 × 10²¹ V/m² where it is small."]}, "run_times": {"this_property": ["r²SCAN single point with electric field gradients (5 atoms, 4,000 k-points): 1.9 min on 4 vCPUs (Intel Xeon).", "r²SCAN single point with electric field gradients on a coarser k-mesh as a check (5 atoms, 1,944 k-points): 31 s on 4 vCPUs (Intel Xeon).", "r²SCAN single point (5 atoms, 864 k-points): 16 s on 4 vCPUs (AMD EPYC).", "Together these used 11 vCPU-minutes."]}}